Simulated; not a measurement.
{"formula": "Cs2RbPbBr5", "space_group": "Immm", "property": "effective masses", "method": {"name": "r²SCAN+rVV10 without spin–orbit coupling or phonons, as the bare bands' conductivity masses, averaged over each edge's carriers at 300 K", "program": "The DFT code and BoltzTraP2 26.3.1", "known_error": "Without spin–orbit coupling, masses in compounds of Tl, Pb, Bi, Po or At can be far off, and in our tests on two lead chalcogenides were about four times the measured ones or more."}, "notes": ["A carrier's mass is the harmonic mean over directions.", "The distance to the next band is the least at one k-point, among the states within 0.1 eV of the edge.", "Spin–orbit coupling on its heavy atoms can change the masses markedly.", "Values are capped at 50 mₑ. A heavier mass is only rough, and the interpolation's noise can make it far too light.", "Coordinates of k are in the reciprocal axes of the conventional cell.", "The remaining notes are on the crystal's structure and ground state.", "Without spin–orbit coupling, the gap in r²SCAN+rVV10 of a halide of Tl or Pb is typically about 10% too narrow.", "With spin–orbit coupling a gap in r²SCAN+rVV10 is usually too narrow, so it needn't be nearer the real one than the gap without."], "structure": {"cell": {"a": 5.73, "b": 8.047, "c": 17.315}, "sites": [["Cs", "4i", 0, 0, 0.2964], ["Rb", "2b", 0, 0.5, 0.5], ["Pb", "2d", 0.5, 0, 0.5], ["Br", "2c", 0.5, 0.5, 0], ["Br", "8l", 0, 0.2414, 0.1252]], "relaxed_in": "r²SCAN+rVV10", "starting_structure": "a calculated one from the Alexandria database"}, "values": {"electron_mass_mₑ": 0.29, "electron_masses_by_direction_mₑ": {"along a": 0.1, "along b": 3.4, "along c": "over 50"}, "electron_density_of_states_mass_mₑ": 1.9, "effective_density_of_conduction_states_at_300_K_per_cm3": 6.5e+19, "conduction_bottom_at": "zone-boundary point k = (0.5, 0, 0.5)", "distance_to_the_next_conduction_band_eV": 0.72, "hole_mass_mₑ": 0.57, "hole_masses_by_direction_mₑ": {"along a": 0.21, "along b": 1.7, "along c": "over 50"}, "hole_density_of_states_mass_mₑ": 2.0, "effective_density_of_valence_states_at_300_K_per_cm3": 7.1e+19, "valence_top_at": "zone-boundary point k = (0.5, 0.5, 0)", "distance_to_the_next_valence_band_eV": 1.08}, "ground_state": {"method": "r²SCAN+rVV10", "program": "dft", "energy_above_hull_meV_per_atom": 85, "magnetic_order": "none"}, "notes_on_the_results": {"notes": ["Electrons, whose edge lies at the zone-boundary point k = (0.5, 0, 0.5): 0.10 mₑ along a, 3.38 along b and 8500 along c, with a harmonic mean of 0.29. Their density-of-states mass, with all bands and valleys, is 1.90 mₑ. At the edge's own wavevector, the next band lies 0.81 eV higher. Among the states within 0.1 eV of the edge, that vertical distance falls to about 0.72 eV.", "Holes, whose edge lies at the zone-boundary point k = (0.5, 0.5, 0): 0.21 mₑ along a, 1.70 along b and 710 along c, with a harmonic mean of 0.57. Their density-of-states mass, with all bands and valleys, is 2.00 mₑ. At the edge's own wavevector, the next band lies 1.37 eV lower. Among the states within 0.1 eV of the edge, that vertical distance falls to about 1.08 eV."]}, "run_times": {"this_property": ["r²SCAN+rVV10 single point with band energies, 2 runs (9 atoms, 24 k-points): 5 s (bands at 1 k-point) and 9 s (bands at 30 k-points) on 4 vCPUs (Intel Xeon).", "r²SCAN+rVV10 single point with band energies, 5 runs (9 atoms, 24 k-points): from 12 s (bands at 257 k-points) to 17 s (bands at 320 k-points) on 16 vCPUs (Intel Xeon), summing to 74 s.", "BoltzTraP2, band interpolation and Boltzmann transport (9 atoms, 2 bands, 597 irreducible k-points): 11 s on 4 vCPUs (AMD EPYC).", "Together these used 21 vCPU-minutes."]}}